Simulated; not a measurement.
{"formula": "Na2Co(PO4)F", "space_group": "P6_3/m", "property": "altermagnetism and spin splitting", "method": {"name": "r²SCAN+U (U = 2.3 eV on Co)", "program": "dft", "known_error": "Its classing of a given order agreed with a second analysis for all 137 antiferromagnets in our tests, and r²SCAN overstated the largest splitting by 40% in the one metal that we set against photoemission (Yang et al., arXiv:2405.12575)."}, "notes": ["The remaining notes are on the crystal's structure and ground state.", "The measured crystal that matches it was made under high pressure, and may be only metastable at normal pressure.", "In our tests on oxides, the gap in r²SCAN with a U missed measured ones by 0.5 eV on average, and was about as often too wide as too narrow.", "r²SCAN+U can choose the wrong magnetic order, or give one to a crystal that really has none."], "structure": {"cell": {"a": 10.488, "c": 6.55}, "sites": [["Na", "2b", 0, 0, 0], ["Na", "4f", "1/3", "2/3", 0.0359], ["Na", "6h", 0.1419, 0.3157, 0.25], ["Co", "6g", 0.5, 0, 0], ["P", "6h", 0.37, 0.1908, 0.25], ["O", "6h", 0.2014, 0.1042, 0.25], ["O", "6h", 0.4344, 0.0853, 0.25], ["O", "12i", 0.142, 0.4283, 0.556], ["F", "6h", 0.1385, 0.6226, 0.25]], "relaxed_in": "r²SCAN+U (U = 2.3 eV on Co)", "starting_structure": "a measured one from the Crystallography Open Database"}, "values": {"is_altermagnet": true, "largest_spin_moment_within_a_sphere_μB": 2.61, "wave_type": "g", "mean_splitting_in_the_top_1_eV_of_filled_states_eV": 0.009, "mean_splitting_in_the_bottom_1_eV_of_empty_states_eV": 0.001, "largest_splitting_in_those_filled_states_eV": 0.112, "is_clearly_below_other_sorts_of_order": true, "best_other_order_less_best_altermagnet_meV_per_magnetic_atom": 0.6}, "ground_state": {"method": "r²SCAN+U", "program": "dft", "energy_above_hull_meV_per_atom": 0, "magnetic_order": "antiferromagnetic"}, "notes_on_the_results": {"notes": ["In the calculated order, spins are opposed in all of the Co–Co pairs at 3.27 Å. The real crystal's pattern can be another.", "It is an altermagnet, of g-wave type. No translation or inversion takes one spin's atoms to the other's, but a sixfold screw rotation does. So the two spins' bands are split, with a sign that changes across four surfaces through Γ. Of the orders that were searched, the best that isn't an altermagnet lies 0.6 meV per Co higher. That compares the best order of each sort on the structure and k-points of the search's rougher runs, and so leaves out what each gains by relaxing. An order that alternates from cell to cell is no altermagnet. For each of the 3 distinct ways to double the cell, the one that is most like this order was also run, with no atom moved from this order's own relaxed structure. The lowest of those, which alternates across the (100) planes, lies 1.3 meV per Co higher. The energy that is given for the best other order counts the lowest of the doubled cells too.", "The splittings leave out spin–orbit coupling, and are between each band and the same band of the other spin at its k-point. A mean splitting is over a mesh of 251 k-points that is skewed to keep off the planes where symmetry allows no splitting. The largest splitting found in the top 1 eV of the filled states is 0.11 eV, between −0.27 and −0.16 eV from the valence top, at a point near k = (0.3, 0.32, 0.28). Bands are paired in order of energy, which understates a splitting where they cross. Here k is in the reciprocal axes of the conventional cell."]}, "run_times": {"this_property": ["r²SCAN+U single point with band energies (54 atoms, 96 k-points, bands at 125 k-points, spin-polarised): 2.5 min on 16 vCPUs (Intel Xeon).", "r²SCAN+U single point, 4 runs (spin-polarised): from 21 s (54 atoms, 96 k-points) to 6.3 min (108 atoms, 48 k-points) on 16 vCPUs, summing to 13 min.", "Together these used 4.2 vCPU-hours."]}}